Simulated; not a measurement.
{"formula": "BaAu2F12", "space_group": "P1", "property": "band gap under pressure", "method": {"name": "r²SCAN+rVV10, from cells of slightly less and more volume with the shape and atoms relaxed, at 0 K", "program": "dft", "known_error": "In our tests of r²SCAN on nine mostly stiff crystals without moments, the gap's dE/d ln V was on average 1.0 eV from the measured one and its dE/dP 7 meV per GPa, though a soft crystal's error per GPa can be many times that."}, "notes": ["Its molecules, chains or layers are only weakly bound to one another, so the modulus, and any slope per GPa, is rough.", "The slopes leave out spin–orbit coupling, which can change them.", "The remaining notes are on the crystal's structure and ground state.", "In our tests on compounds of Rh, Ir, Pd, Pt or Au with oxygen or a halogen, the gap in r²SCAN+rVV10 was typically 30 to 50% narrower than HSE06's, which may itself be too wide."], "caution": "The crystal's structure or ground state is in some doubt; see the notes after the results.", "structure": {"cell": {"a": 4.939, "b": 5.432, "c": 9.7, "alpha": 89.68, "beta": 104.31, "gamma": 116.94}, "sites": [["Ba", "1a", 0, 0, 0], ["Au", "1a", 0.4324, 0.3337, 0.7429], ["Au", "1a", 0.9675, 0.4584, 0.259], ["F", "1a", -0.0115, 0.1108, 0.7142], ["F", "1a", 0.0882, 0.5475, 0.0807], ["F", "1a", 0.189, 0.2432, 0.2854], ["F", "1a", 0.3264, 0.7817, 0.3604], ["F", "1a", 0.3881, 0.6181, 0.6447], ["F", "1a", 0.4148, 0.1568, 0.5731], ["F", "1a", 0.4473, 0.5063, 0.9227], ["F", "1a", 0.4794, 0.0489, 0.8546], ["F", "1a", 0.6059, 0.1259, 0.1446], ["F", "1a", 0.7452, 0.6728, 0.2147], ["F", "1a", 0.8368, 0.3599, 0.4259], ["F", "1a", 0.8805, 0.5633, 0.7887]], "relaxed_in": "r²SCAN+rVV10", "starting_structure": "a guess, made by putting other elements into another crystal's structure, and relaxing or resizing it with learned potentials"}, "values": {"gap_slope_with_pressure_meV_per_GPa": -71.3, "gap_slope_with_log_volume_eV": 1.45, "least_direct_gap_slope_with_log_volume_eV": 1.45, "hydrostatic_bulk_modulus_GPa": 20.4}, "ground_state": {"method": "r²SCAN+rVV10", "program": "dft", "energy_above_hull_meV_per_atom": 0, "band_gap_eV": 2.44, "band_gap_with_spin_orbit_eV": 2.41, "magnetic_order": "none"}, "notes_on_the_results": {"notes": ["With 2% less and more volume (steps of 0.02 in ln V), and the shape and atoms relaxed, the pressure changes by +0.45 and −0.36 GPa, which is a bulk modulus of 20.4 GPa. Each 1% of volume changes a by 0.30%, b by 0.28% and c by 0.39%, and the angles too.", "The r²SCAN+rVV10 gap changes by −28 meV when squeezed and by +30 meV when stretched, so dE/d ln V is 1.45 eV and dE/dP is −71.3 meV per GPa.", "The gap stays direct, so the least direct gap has nearly the same slope.", "The remaining notes are on the crystal's structure and ground state.", "Only estimates put some other structures of this formula higher, so one may still be lower. They rest partly on a stored DFT result in the DFT code's r²SCAN, shifted by a fit to the scale of the DFT code's r²SCAN+rVV10, and partly on structures that a learned potential relaxed, and DFT didn't."]}, "run_times": {"this_property": ["r²SCAN+rVV10 relaxation in a fixed cell, 11 runs (15 atoms, 168 k-points): from 20 s (1 step) to 56 s (5 steps) on 16 vCPUs (AMD EPYC), summing to 7.0 min.", "r²SCAN+rVV10 single point with band energies, 3 runs (15 atoms, 60 k-points, bands at 53 k-points): 9 to 13 s each on 16 vCPUs (AMD EPYC), summing to 35 s.", "Together these used 2.0 vCPU-hours."]}}